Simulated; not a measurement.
{"formula": "TlIn2PaBr8", "space_group": "P2/m", "property": "band gap", "method": {"name": "HSE06, without phonons or spin–orbit coupling, but for the values that name the coupling", "program": "dft", "known_error": "In our three tests on gaps that end in an empty f level, HSE06 without spin–orbit coupling lay 0 to 1.1 eV above the measured optical gap."}, "notes": ["The change that spin–orbit coupling makes to the gap is from HSE06 made self-consistent with it.", "In our tests on five halides of Tl or Pb, HSE06's gap with the coupling was 0.4 to 1.0 eV narrower than the measured one.", "Coordinates of k are in the reciprocal axes of the conventional cell.", "The remaining notes are on the crystal's structure and ground state.", "Few compounds of Pa have been made, so a missing competing phase is likelier than usual."], "caution": "The crystal's structure or ground state is in some doubt; see the notes after the results.", "structure": {"cell": {"a": 6.495, "b": 9.196, "c": 7.852, "beta": 87.92}, "sites": [["Tl", "1a", 0, 0, 0], ["In", "2l", 0.5, 0.2357, 0.5], ["Pa", "1b", 0, 0.5, 0], ["Br", "2m", 0.2857, 0, 0.328], ["Br", "2n", 0.1947, 0.5, 0.2969], ["Br", "4o", 0.2599, 0.2892, 0.8758]], "relaxed_in": "r²SCAN+rVV10", "starting_structure": "a calculated one from the Alexandria database"}, "values": {"band_gap_eV": 1.48, "gap_type": "indirect, but nearly direct", "valence_top_at": "zone-boundary point k = (0.5, 0, 0)", "conduction_bottom_at": "zone-boundary point k = (0.5, 0, 0.5)", "least_direct_gap_eV": 1.49, "least_direct_gap_at": "zone-boundary point k = (0.5, 0, 0)", "band_gap_with_spin_orbit_eV": 1.28, "least_direct_gap_with_spin_orbit_eV": 1.3}, "ground_state": {"method": "r²SCAN+rVV10", "program": "dft", "energy_above_hull_meV_per_atom": 90, "band_gap_eV": 0.61, "band_gap_with_spin_orbit_eV": 0.46, "magnetic_order": "none"}, "notes_on_the_results": {"notes": ["The coupling changes the ground state's gap by at most a third, and on average narrows its direct gaps by under a third of the least one, so the bands are taken not to be inverted by it.", "The remaining notes are on the crystal's structure and ground state.", "Started from a learned potential's guess instead, DFT relaxes the crystal into another form, with space group P2/m and 36.97 Å³ per atom, which is 11 meV per atom lower, and which the energy above the hull doesn't count."]}, "run_times": {"this_property": ["HSE06 single point with band energies (12 atoms, 45 k-points, bands at 7 k-points): 3.0 min on 32 vCPUs (Intel Xeon).", "HSE06 single point with band energies, 2 runs (12 atoms): 2.5 min (12 k-points, bands at 6 k-points) and 4.5 min (24 k-points, bands at 4 k-points) on 16 vCPUs (Intel Xeon).", "HSE06+SOC single point with band energies (12 atoms, 24 k-points, bands at 2 k-points): 25 min on 32 vCPUs (Intel Xeon).", "Together these used 17 vCPU-hours."]}}